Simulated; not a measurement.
{"formula": "La2MgAlSe5", "space_group": "Cmc2_1", "property": "orbital make-up of the electronic states", "method": {"name": "r²SCAN+rVV10, with Löwdin's projections of the states", "program": "our DFT code", "known_error": "In our tests on 61 crystals, our DFT code and VASP agreed within 0.05 eV on a centre and 1 point on a share nine times in ten, but another choice of orbitals often changes a share by 10 to 60% of itself, and typically moves a centre by 0.1 eV, or by 0.3 for an early metal's d and 0.7 for a metal's p."}, "notes": ["Our DFT code projects the states on free atoms' orbitals, made orthogonal by Löwdin's method, and our own script averages over energy, so counts and shares are approximate.", "A shell's centre is the mean energy of the middle 80% of its filled states, over all its element's atoms, and its marks are the means around their 10% and 90% points. Its count includes its share of the bonds, so a formally empty shell has one too.", "Energies are from the Fermi level, and states are counted down to −12 eV, or −17 for La 5d, Al 3p and Se 4p. A shell may have gaps between its marks, so its centre is a mean and needn't be a level. Weight in a distant band can pull a mark far out, and the centre too.", "Densities of states are of both spins, and are converged to about 5%, except beside narrow peaks and in dips. Those at the Fermi level are averaged over about 0.1 eV, so beside a steep edge they take in its tail.", "The rest of the states lies in shells that aren't named, such as most elements' outer s, or in no orbital, as between the atoms. Most metals' empty p shells aren't projected on, so their neighbours' counts and shares take in part of that weight.", "The d shell of La is wide enough to take in part of the neighbours' states, so its weight in the filled states and at the Fermi level can be too high.", "The f shell of La is empty in the free atom, so its count is mixed in from other states, and its weight in the filled states and at the Fermi level depends much on the projection.", "These states are calculated without spin–orbit coupling, which would split Se 4p."], "structure": {"cell": {"a": 3.99, "b": 17.724, "c": 12.489}, "sites": [["La", "4a", 0, 0.1204, 0], ["La", "4a", 0, 0.1338, 0.3545], ["Mg", "4a", 0, 0.2032, 0.6526], ["Al", "4a", 0, 0.4421, 0.2443], ["Se", "4a", 0, 0.0403, 0.6389], ["Se", "4a", 0, 0.2928, 0.0091], ["Se", "4a", 0, 0.3155, 0.3094], ["Se", "4a", 0, 0.3518, 0.6757], ["Se", "4a", 0, 0.4948, 0.9094]], "relaxed_in": "r²SCAN+rVV10", "starting_structure": "a calculated one from the Alexandria database"}, "values": {"filled_shells": {"La 5d": {"electrons_per_atom": 1.9, "centre_eV": null, "lower_mark_eV": null, "upper_mark_eV": -0.6}, "La 4f": {"electrons_per_atom": 0.2, "centre_eV": -3.18, "lower_mark_eV": -5.2, "upper_mark_eV": -0.2}, "Al 3p": {"electrons_per_atom": 1.7, "centre_eV": null, "lower_mark_eV": null, "upper_mark_eV": -4.5}, "Se 4p": {"electrons_per_atom": 4.7, "centre_eV": -4.74, "lower_mark_eV": -6.7, "upper_mark_eV": -3.4}}, "states_at_the_fermi_level_per_eV_per_atom": 0.2, "mean_states_per_eV_per_atom_in_ranges_from_the_fermi_level": {"−1.5 to 0 eV": 0.074, "−0.3 to 0 eV": 0.11, "0 to 0.3 eV": 0.34, "0 to 1.5 eV": 2.49}, "shares_at_the_fermi_level_percent": {"La 5d": 49, "La 4f": 19, "Al 3p": 7, "Se 4p": 7, "the rest": 18}, "states_at_the_fermi_level_per_eV_per_atom_of_its_element": {"La 5d": 0.44, "La 4f": 0.17, "Al 3p": 0.13, "Se 4p": 0.024}}, "ground_state": {"method": "r²SCAN+rVV10", "program": "our DFT code", "energy_above_hull_meV_per_atom": 86, "magnetic_order": "none"}, "notes_on_the_results": {"notes": ["Part of La 5d lies far down, among the s bands, which pull its lower mark down to −12.0 eV, and can pull its centre too, which comes out at −4.72 eV, so neither is given as a value.", "Part of Al 3p lies far down, among the s bands, which pull its lower mark down to −15.3 eV, and can pull its centre too, which comes out at −8.55 eV, so neither is given as a value.", "Within 1.5 eV of the Fermi level the density of states, per eV and atom and averaged over about 0.1 eV, is highest (6.91) at +1.05 eV. It stays above half of that from +0.83 to +1.23 eV. Unaveraged, it is under 0.002, as in a gap or a very light band, from about −2.73 to −1.28 eV."]}, "run_times": {"this_property": ["Our DFT code, r²SCAN+rVV10 single point with density of states (18 atoms, 243 k-points, 1,734-point k-mesh for the density of states): 4.6 min on 16 vCPUs (AMD EPYC)."]}}